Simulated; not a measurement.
{"formula": "CeIrAl4Si2", "space_group": "P4/mmm", "property": "magnetic ground state among collinear orders", "method": {"name": "r²SCAN", "program": "dft", "known_error": "On compounds of Ce, Yb and the actinides in our tests, it told rightly whether a magnet has a net moment or is an antiferromagnet in 29 of 41, and gave moments to 30 of 43 that have no magnetic order."}, "notes": ["The moments are spins alone, and a site's is that within a sphere whose radius is about 0.4 of its atom's shortest bond.", "The values with spin–orbit coupling rest on a further run, with no atom moved and the spins started along c. All the others leave it out. A small change in Ce's spin doesn't show that the coupling matters little.", "r²SCAN leaves the 4f electron of trivalent Ce at the Fermi level, which can make an insulator a metal. A partly filled 4f shell has several states in r²SCAN, and a calculation can end in one that is up to 0.1 eV per atom above the lowest.", "r²SCAN can give a metal moments that are too large, or that the real one lacks, and can choose the wrong order.", "The moment on Ce is the spin alone, without the orbital moment, which opposes the spin and is usually larger."], "caution": "Some of these results are doubtful; see the notes after them.", "values": {"magnetic_order": "antiferromagnetic", "kind_of_order_is_decided_in_this_method": false, "net_moment_μB_per_formula_unit": 0.0, "site_moments_μB": {"Ce": [0.93, -0.93]}, "with_spin_orbit": {"sizes_of_spin_moments_μB": {"Ce": 0.91}}, "without_it_on_the_same_k_points": {"sizes_of_spin_moments_μB": {"Ce": 0.93}}, "list_of_orders_from_another_structure_or_filling": [{"order": "the ground state's order (spins opposed in half of the Ce–Ce pairs at 4.24 Å and none at 7.98 Å)", "energy_meV_per_magnetic_atom": -87}, {"order": "spins opposed in half of the Ce–Ce pairs at 4.24 Å and all at 7.98 Å", "energy_meV_per_magnetic_atom": -82}, {"order": "spins opposed in none of the Ce–Ce pairs at 4.24 Å and all at 7.98 Å", "energy_meV_per_magnetic_atom": -18.8}, {"order": "spins opposed in all of the Ce–Ce pairs at 4.24 Å and none at 7.98 Å", "energy_meV_per_magnetic_atom": -10.0}, {"order": "parallel spins", "energy_meV_per_magnetic_atom": 0}]}, "structure": {"cell": {"a": 4.238, "c": 8.006}, "sites": [["Ce", "1a", 0, 0, 0], ["Ir", "1b", 0, 0, 0.5], ["Al", "4i", 0, 0.5, 0.3326], ["Si", "2h", 0.5, 0.5, 0.1428]], "relaxed_in": "r²SCAN", "starting_structure": "a calculated one from the Materials Project"}, "measured": ["The measured magnetic order is antiferromagnetic, with k = (0, 0, 1/2), at 3.2 K, by neutron diffraction, on a powder (Ghimire et al., arXiv:1503.06860, 2015).", "The measured ordered moment of its Ce atoms is 1.41 μB, at 3.2 K, by neutron diffraction, on a powder (Ghimire et al., arXiv:1503.06860, 2015). In Ce the orbital moment opposes the spin and is often the larger, so the measured moment can't be compared with a calculated spin, and any nearness of the two is chance.", "A real order can be non-collinear, or repeat over a longer distance than any of the few arrangements that are calculated.", "An ordered moment that is measured by neutrons includes the orbital part, and in an antiferromagnet is lowered by zero-point fluctuations of the spins, while a calculated one is the spin within a sphere."], "ground_state": {"method": "r²SCAN", "program": "dft", "energy_above_hull_meV_per_atom": 0}, "notes_on_the_results": {"notes": ["By their coarse meshes of k-points, the list's energies can be several meV off.", "The magnetic order is undecided, since the lowest states are too close to rank with confidence. One of them has a net moment of 1.0 μB per formula unit, and the values are for another. Spins are opposed in half of the Ce–Ce pairs at 4.24 Å and in all at 5.99 Å. The spins form alternating (100) layers, 4.2 Å apart.", "This is the lowest state found from seven collinear starts. The list's distances and energies, per Ce, are from rougher runs with fewer k-points, on the structure to which parallel spins first relaxed. With the two compared states relaxed and with the full k-points, this state lies 2.9 meV per Ce below parallel spins. The list leaves out further states, from −8.9 up.", "Parallel spins gain 90 meV per Ce by a distortion that changes the crystal's symmetry, to which an opposed order led, and the comparison allows for that. Much of that gain may come from another filling of the f orbitals, and not from the atoms' moves.", "In its magnetic order, a distortion strains the crystal by up to 0.4%, which is averaged out in the structure that is given.", "The list is from before parallel spins gained 90 meV per Ce, so its differences hold much of that gain, and aren't couplings of the spins."]}}